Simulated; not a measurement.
{"formula": "La2AgInSe5", "space_group": "Pnma", "property": "relaxed structure and formation energy", "method": {"name": "r²SCAN+rVV10", "program": "dft"}, "notes": ["A learned potential took the relaxation's first steps, and DFT finished it. No distortion of lower symmetry was looked for, except any that an order of spins or orbitals brings, so the crystal may be unstable against one.", "The hull is built from a list of measured and predicted phases of these elements, in the same method. Most of those were relaxed by a learned potential and then loosely by DFT, which in a few left the potential's cell as it was.", "In our tests the cohesive energies of 22 transition metals missed by 0.4 eV per atom on average, and a compound carries its elements' errors in proportion.", "A label such as La1 counts that element's sites, in the structure's order.", "Our list of phases has no other structure of this formula, so none was compared.", "r²SCAN+rVV10 puts Cu's and Ag's filled d levels too high, so such a compound's gap is typically 0.6 to 1.1 eV too narrow, and can close."], "structure": {"cell": {"a": 12.002, "b": 4.167, "c": 18.152}, "sites": [["Ag", "4c", 0.0885, 0.25, 0.0057], ["La", "4c", 0.1357, 0.25, 0.4115], ["La", "4c", 0.4765, 0.25, 0.3135], ["In", "4c", 0.1912, 0.25, 0.6428], ["Se", "4c", 0.1852, 0.25, 0.8792], ["Se", "4c", 0.2454, 0.25, 0.23], ["Se", "4c", 0.3848, 0.25, 0.0378], ["Se", "4c", 0.3985, 0.25, 0.5923], ["Se", "4c", 0.4819, 0.25, 0.8099]], "relaxed_in": "r²SCAN+rVV10", "before_relaxation": {"source": "a guess, made by putting other elements into another crystal's structure, and relaxing or resizing it with learned potentials", "space_group": "Pnma", "cell": {"a": 12.06, "b": 4.17, "c": 18.341}, "sites": [["Ag", "4c", 0.0921, 0.25, 0.0057], ["La", "4c", 0.1354, 0.25, 0.4115], ["La", "4c", 0.4775, 0.25, 0.3127], ["In", "4c", 0.1924, 0.25, 0.6415], ["Se", "4c", 0.1851, 0.25, 0.8789], ["Se", "4c", 0.2483, 0.25, 0.2293], ["Se", "4c", 0.3845, 0.25, 0.0376], ["Se", "4c", 0.399, 0.25, 0.5923], ["Se", "4c", 0.4832, 0.25, 0.8104]]}}, "values": {"formation_energy_eV_per_atom": -1.543, "energy_above_hull_meV_per_atom": 0, "cohesive_energy_eV_per_atom": 4.63, "band_gap_eV": 1.13, "gap_is_direct": false, "least_direct_gap_eV": 1.26, "density_g_per_cm3": 6.55, "volume_Å3_per_atom": 25.22, "magnetic_order": "none", "dimensions_of_bonding": 3, "is_polar": false, "nearest_neighbours_Å": {"Ag–Se": 2.57, "In–Se": 2.65, "La–Se": 3.05}, "neighbours": {"Ag": "4 Se (1 at 2.57, 2 at 2.61 and 1 at 2.89 Å), 2 Ag at 2.98 Å and 1 La at 3.55 Å [AgSe₄, with angles of 79, 106, 115 and 121°]", "La1": "8 Se (7 at 3.05 to 3.15 and 1 at 3.55 Å)", "La2": "8 Se at 3.08 to 3.32 Å and 1 Ag at 3.55 Å", "In": "6 Se (2 at 2.65, 2 at 2.72 and 2 at 2.97 Å) [InSe₆ octahedron, uneven bonds, angles 85 to 100°]", "Se1": "1 Ag at 2.57 Å and 4 La (2 at 3.05 and 2 at 3.09 Å)", "Se2": "2 In at 2.72 Å (100° apart) and 3 La (1 at 3.16, 1 at 3.32 and 1 at 3.55 Å)", "Se3": "2 In at 2.97 Å and 3 La (2 at 3.11 and 1 at 3.15 Å)", "Se4": "3 Ag (2 at 2.61 and 1 at 2.89 Å), 1 In at 2.65 Å and 2 La at 3.08 Å", "Se5": "1 In at 2.65 Å and 4 La (2 at 3.10 and 2 at 3.12 Å)"}, "lowest_mixture_of_other_formulas": [{"formula": "La3InSe6", "space_group": "Pnnm", "share_of_atoms": 0.523, "formation_energy_eV_per_atom": -1.953, "structure_is_by_analogy": true}, {"formula": "AgInSe2", "space_group": "I-42d", "share_of_atoms": 0.235, "formation_energy_eV_per_atom": -0.499, "structure_is_from": "the Materials Project"}, {"formula": "La10Se19", "space_group": "P4_2/n", "share_of_atoms": 0.19, "formation_energy_eV_per_atom": -2.102, "structure_is_from": "the Materials Project"}, {"formula": "Ag", "share_of_atoms": 0.052}], "energy_above_that_mixture_meV_per_atom": -6}, "notes_on_the_results": {"notes": ["Through its 4 Se, Ag shares edges with 2 Ag and 3 La, and corners with 2 Ag (Ag–Se–Ag 106°), 4 La and 3 In. Through its 8 Se, La1 shares faces with 4 La, edges with 2 La and 3 In, and corners with 2 Ag, 4 La and 4 In. Through its 8 Se, La2 shares faces with 4 La, edges with 3 Ag and 4 In, and corners with 2 Ag and 6 La. Through its 6 Se, In shares edges with 7 La and 2 In, and corners with 3 Ag and 4 La.", "The formation energy is relative to fcc Ag, double hcp La, fcc In and trigonal Se.", "The relaxed crystal is itself among the listed phases, one built by analogy with a form of La₂CuInSe₅.", "No moments survive from a start with parallel spins.", "The band gap is indirect, from a point near k = (0.33, 0.05, 0) to Γ. At their nearest, the two edges' k-points lie 0.19 Å⁻¹ apart. The least direct gap lies at a point near k = (0.1, 0, 0.22). Here k is in the reciprocal axes of the conventional cell."], "on_the_method": {"known_error": "On compounds with a large volume per atom in our tests, it missed measured formation enthalpies by 0.06 eV per atom and volumes by 1.7% on average. Its competing phases and elements may have used any of our builds. Put on one zero, their energies agreed within 0.13 meV per atom in nine of ten, but about one magnetic run in fifty ended in another state."}}, "run_times": {"relaxation_and_ground_state": ["The learned potential PET-MAD, first guess at the structure, which DFT may not use (36 atoms): 11 s on 4 vCPUs (AMD EPYC).", "r²SCAN+rVV10 single point, 2 runs (36 atoms): 16 s (40 k-points) and 37 s (12 k-points, spin-polarised) on 16 vCPUs.", "r²SCAN+rVV10 relaxation (36 atoms, 12 k-points, 6 steps): 20 s on 16 vCPUs (AMD EPYC).", "r²SCAN+rVV10 single point with band energies, 5 runs (36 atoms, 12 k-points): from 25 s (bands at 34 k-points) to 43 s (bands at 13 k-points) on 16 vCPUs, summing to 2.7 min.", "Together these used 64 vCPU-minutes."]}}